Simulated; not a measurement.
{"formula": "In3Te2Se2", "space_group": "C2/m", "property": "optical response and colour of a metal", "method": {"name": "r²SCAN+rVV10", "program": "dft", "known_error": "In our tests on 21 metals, its reflectance near 633 nm missed the measured one by 4 percentage points in the median, but by 19 to 28 in copper, TiN and AuAl₂, and in an earlier test by 38 in VN."}, "notes": ["The spectrum is that of independent particles, without local fields or spin–orbit coupling. The free electrons' damping isn't calculated, but taken as 0.1 eV. The transitions between bands are smeared by 0.1 eV, and their lifetimes, which would smooth peaks and dips, are left out.", "A reflectance is a flat surface's at normal incidence, and the colour is that of its mirror reflection in daylight. They and ε are means over polarisations. The film is free-standing and has that mean ε, and the sunlight is AM1.5G. The sphere is far smaller than the wavelength, and a value for a range is a mean over photon energy.", "The lowest plasmon is taken as the first energy at which ε₁ rises through zero with an ε₂ under 2, or under 5 if that zero is sharp. The strongest peak of energy loss can lie far higher. Over 8 eV ε₁ often grazes zero, so the plasmon can be many eV wide, and another zero could have counted. Its energy hasn't been tested against measurement."], "values": {"unscreened_plasma_energy_of_free_electrons_eV": 3.47, "least_unscreened_plasma_energy_over_polarisations_eV": 2.53, "polarisation_of_plasmon_and_onset": "in the direction in which the crystal conducts best", "lowest_plasmon_eV": 14.99, "interband_onset_eV": 0.39, "reflectance_percent": {"450 nm": 42, "550 nm": 32, "633 nm": 33, "650 nm": 33}, "permittivity_at_633_nm": {"ε1": 7.7, "ε2": 7.5}, "interband_ε2": {"0.5 eV": 6.1, "0.75 eV": 5.5, "1 eV": 9.8, "1.25 eV": 6.7, "1.5 eV": 7.6, "2 eV": 7.2, "3 eV": 17, "5 eV": 10}, "colour_CIELAB": {"L*": 64, "a*": 3, "b*": -11, "C*": 11}, "sunlight_absorbed_by_an_opaque_piece_percent": 61, "daylight_through_a_10_nm_film_percent": 47, "width_of_hyperbolic_range_eV": 0.03, "absorption_of_a_small_sphere_in_water_um2_per_um3": {"400 to 700 nm": 8.8, "700 to 1350 nm": 8.0}, "mean_interband_ε2_from_800_to_2500_nm": 7.2}, "structure": {"cell": {"a": 13.467, "b": 4.095, "c": 7.117, "beta": 97.86}, "sites": [["In", "2a", 0, 0, 0], ["In", "4i", 0.2607, 0, 0.758], ["Te", "4i", 0.1176, 0, 0.386], ["Se", "4i", 0.3695, 0, 0.1149]], "relaxed_in": "r²SCAN+rVV10", "starting_structure": "a calculated one from the Alexandria database"}, "ground_state": {"method": "r²SCAN+rVV10", "program": "dft", "energy_above_hull_meV_per_atom": 34, "magnetic_order": "none"}, "notes_on_the_results": {"notes": ["The free electrons' plasma energy is 3.47 eV (3.9 at 3° from c, 3.8 along b and 2.5 nearly perpendicular to the bc plane). The plasmon is given for light polarised in the direction in which the crystal conducts best. That polarisation's ε₁ first rises through zero at 0.98 eV, but with an ε₂ of 5.6 that is too damped to count as a plasmon. The lowest zero that is sharp, or has little loss, is the plasmon at 14.99 eV.", "Up to 8 eV, the mean ε₂ of the transitions between bands has local peaks of 9.8 at 1.0 eV and 17 at 3.0 eV. For light polarised in the direction in which the crystal conducts best, the ε₂ of the transitions between bands first reaches 1 at 0.39 eV. A clear window, in which it stays under 1 just above the plasmon, is looked for only where the plasmon lies under 5 eV.", "At 633 nm, depending on the polarisation, the reflectance runs from 30 to 35%, a contrast of 5 points.", "Between 0.5 and 5 eV, a small sphere of it in water absorbs with its most prominent peak at 0.96 eV, where its cross-section for each volume is 16 μm² per μm³ and ε is −3.2 + 3.7i for the polarisation that absorbs most. By 5 eV that cross-section has risen further, to 49. The sphere's plasmon needs ε₁ near −3.5 and a small ε₂.", "From 0.43 eV to 1.07 eV, ε₁ is negative for one polarisation and positive for another, and that is the widest of several such stretches. But to count as hyperbolic it has to be larger in size than ε₂ in both, and no such range is 0.05 eV wide. Within that stretch it comes nearest at 0.80 eV, where ε is −9.6 + 4.5i along b and 16 + 16i at 19° from a."]}, "run_times": {"this_property": ["r²SCAN+rVV10 single point with independent-particle optics (7 atoms, 324 k-points, 54 empty bands): 9.5 min on 16 vCPUs (AMD EPYC)."]}}